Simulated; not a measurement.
{"formula": "NaBC4O8", "space_group": "Cmcm", "property": "Bader charges", "method": {"name": "r²SCAN, with Bader's analysis of the density", "program": "our DFT code", "known_error": "In our tests on over 100 crystals, our DFT code's and VASP's mean charges of an element differed by 0.01 e in the median, and by about 0.3 e at most, in perchlorates, where our DFT code's match a calculation with all the electrons."}, "notes": ["Sites are numbered by element in the order of the structure's list, and are given only where an element's atoms differ by 0.05 e or more.", "A Bader charge is not an oxidation state: in a salt it's usually smaller, and in an alloy it also counts how the atoms share the space.", "Our own script averages the atoms' charges, and gives any maximum of the density on a bond between two like atoms of a non-metal or metalloid to those atoms.", "The remaining notes are on the crystal's structure and ground state.", "The gap in r²SCAN is typically 20 to 30% too narrow, by our tests."], "structure": {"cell": {"a": 8.075, "b": 10.301, "c": 7.795}, "sites": [["Na", "4c", 0, 0.068, 0.25], ["B", "4c", 0, 0.5671, 0.25], ["C", "8f", 0, 0.2247, 0.652], ["C", "8g", 0.0948, 0.3587, 0.25], ["O", "8f", 0, 0.1288, 0.5632], ["O", "8f", 0, 0.3465, 0.5997], ["O", "8g", 0.1458, 0.48, 0.25], ["O", "8g", 0.1793, 0.2621, 0.25]], "relaxed_in": "r²SCAN", "starting_structure": "a measured one from the Crystallography Open Database"}, "values": {"mean_charges_e": {"Na": 0.92, "B": 2.42, "C": 1.75, "O": -1.29}, "charges_of_unlike_sites_e": {"O1": -1.25, "O2": -1.35, "O3": -1.35, "O4": -1.23}, "mean_basin_volumes_Å3": {"Na": 9.3, "B": 1.2, "C": 4.2, "O": 16.3}}, "ground_state": {"method": "r²SCAN", "program": "our DFT code", "energy_above_hull_meV_per_atom": 82, "magnetic_order": "none"}, "notes_on_the_results": {"notes": ["The basins leave out 3% of the cell, where the density is under 0.001 electrons per bohr³."]}, "run_times": {"this_property": ["Our DFT code, r²SCAN single point with Bader charges (28 atoms, 128 k-points): 15 s on 16 vCPUs (AMD EPYC)."]}}